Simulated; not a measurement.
{"subject": "GaN with Hg on 6.25% of the Ga sites (2.7×10²¹ cm⁻³)", "series": ["Dopants on 6.25% of the Ga sites of GaN (2.7×10²¹ cm⁻³)", "Hg on Ga in GaN"], "host": {"name": "GaN", "space_group": "P6_3mc", "conventional_vectors_ang": {"a": [1.592, 2.757, 0.0], "b": [1.592, -2.757, 0.0], "c": [0.0, 0.0, -5.184]}, "about": "Its lattice was relaxed beforehand in our DFT code, with r²SCAN.", "conduction_edge_at": "Γ", "valence_edge_at": "Γ"}, "cell": {"about": "One neutral dopant in a periodic cell with the undoped lattice, so the dopants form an ordered array, all of them substitutional, with no pairs, clusters or compensating defects. It doesn't show whether so much can be dissolved, or how much of it would be active in a real sample. In particular, one neutral dopant can't form a negative DX centre by taking another's electron.", "formula": "Ga15N16Hg", "nearest_dopants_apart_ang": 6.4, "vectors_ang": [[3.184, -5.515, 0.0], [-3.184, -5.515, 0.0], [0.0, 0.0, -10.369]]}, "structure": {"method": "r²SCAN in VASP 6.6.1 (our patched build), on a k-mesh of 4×4×4, shifted off Γ, with our own optimiser. PBEsol first relaxed 6 starts with no symmetry in a cell of 72 atoms: the dopant on its site, with its neighbours moved out or in, with a bond broken in either of two ways, and shaken. r²SCAN then relaxed the lowest few there, each with the symmetry that it nearly had, and the best once more with no symmetry and a bond stretched. The lowest, and up to three others that might be lower at this concentration, were then relaxed in this cell. A form with less symmetry is taken only if it's lower by about 0.03 eV. In r²SCAN, a dopant whose valence differs from the replaced atom's began with a moment, and unless one is given lost it, or was lower without it. A hybrid's own relaxation, which wasn't run, might trap a carrier that this leaves free.", "site": "Ga site, beside 4 N", "point_group": "3m", "keeps_the_site's_symmetry": true, "dopant's_move_ang": 0.12, "bonds_ang": ["N 2.150", "N 2.193", "N 2.193", "N 2.193"], "moment_bohr_magnetons": 1.0, "the_replaced_atom's_bonds_ang": ["N 1.946", "N 1.946", "N 1.946", "N 1.954"], "atoms_near_the_dopant_ang": ["Hg 0.000 0.000 0.000", "N 0.000 0.000 2.151", "N 0.000 2.014 -0.867", "N -1.744 -1.007 -0.867", "N 1.744 -1.007 -0.867", "Ga 0.000 1.866 2.528", "Ga -1.616 -0.933 2.528", "Ga 1.616 -0.933 2.528"]}, "lattice_strain": {"method": "r²SCAN in VASP 6.6.1 (our patched build): the doped cell's stress, less the undoped cell's and corrected for the plane waves' cutoff and the forces left on its atoms, over the host's stiffness. This is the strain that would free the cell, to first order, averaged over the dopant's orientations. It includes the free carriers' own effect. The bands below are at the undoped lattice, and the gap's further change is the undoped host's under this strain, in r²SCAN.", "known_error": "Against measured lattices, for 17 dopants in Si, Ge, diamond, GaAs, GaSb and two oxides, the median error in the strain over the dopants' density was 0.25 Å³, or 9%, with every sign right, which passed our check. In those oxides, Nb's in SrTiO₃ was 1% too large, and Sn's in In₂O₃ 37% too small. It has no layered host.", "mean_linear_strain_percent": 0.895, "by_axis_percent": {"across c": 0.618, "along c": 1.45}, "linear_strain_over_the_dopants'_density_ang3": 3.26, "gap's_further_change_eV": -0.216}, "bands": {"method": "Each method is a self-consistent run in VASP 6.6.1 (our patched build) on the structure above, with a Gaussian smearing of 0.08 eV and no spin–orbit coupling. Our own script unfolds its orbitals by projecting them on the host's Bloch states. A doped cell's band edge is where most of the weight of the host's edge state has gone, so the dopant's own states may lie in the gap beyond it. Where the dopant splits degenerate states, an edge or valley is the mean of those that fold onto one k-point of the cell. Changes are from the same cell with no dopant, and an edge's own shift is against the mean potential at the cores of the host's atoms beyond the dopant's neighbours. A share on an atom is that of the weight within all the atoms' spheres. Carriers count as free where over half of their orbital (or 35%, if that gives a whole number of them) lies on the host's few states nearest the edge, or nearly all on its nearest dozen, and the edge itself holds some. Two filled orbitals that share one such state evenly count as one. The plane waves reach 430 eV, with the PAW files Ga_d_GW, Hg and N_GW. Levels are from the doped cell's valence edge, and their ranges are over the k-points that were run. The dopant's own are the states with over a quarter of their weight on it, within the energies that were looked at. For these levels, an edge that isn't well defined is taken as the undoped cell's, aligned by the potential at the cores, or, in a cell with no free carriers or partly filled band, as its lowest empty level, if that is higher.", "known_error": "Which of a dopant's carriers are bound, and its own levels, weren't checked against measurements, and one dopant in a cell can't be a mixture of charge states. Mo on 6.25% of In₂O₃'s In sites has no free electrons here in HSE06, though measured Mo-doped films have 2 to 5×10²⁰ cm⁻³. In our tests on F in ZnO and Al in Si, a cutoff of 620 eV with finer grids moved the meta-GGAs' change of gap, Fermi level and mass by at most 1%. For Al in 54 atoms of Si, a finer k-mesh moved HSE06's by 3%, 1% and under 1%. The array's shape matters. For 147 dopants in two shapes of cell, scaled to one concentration, r²SCAN's change of gap differed by a median of 0.012 eV (28% of it), and for one in ten by over 0.04 eV, or more than its own size. ", "HSE06, a screened hybrid": {"k_mesh": "3×3×3, through Γ", "spin": "It was started with a moment, and the array's moments are all parallel. An edge's level is the two spins' mean.", "outcome": "It gives no free carriers to the host's bands. The Fermi level lies in a partly filled band of the dopant's own making.", "moment_bohr_magnetons": {"cell": 1.0, "in_the_dopant's_sphere": 0.09, "in_its_neighbours'": 0.7}, "undoped_gap_eV": 3.199, "conduction_edge": {"shift_eV": -0.1, "weight_kept_percent": 98, "on_the_dopant_percent": 4.9, "minority_spin_over_majority_eV": 0.051}, "valence_edge": {"note": "It isn't well defined, since the dopant spreads its weight over levels that lie well apart.", "split_in_the_minority_spin_between": [{"shift_eV": -0.169, "weight_percent": 68}, {"shift_eV": 1.385, "weight_percent": 22}]}, "impurity_bands_in_the_gap": [{"spin": "minority", "range_at_its_few_k_points_eV": [-0.18, 1.39], "on_the_dopant_percent": 20, "on_its_neighbours_percent": 52, "can_hold_electrons": 1}, {"spin": "minority", "range_at_its_few_k_points_eV": [0.67, 1.39], "on_the_dopant_percent": 20, "on_its_neighbours_percent": 65, "can_hold_electrons": 1}], "energies_looked_at_eV": [-1.0, 6.6], "notes": ["Its k-mesh is too coarse to give a wide band's mean level or filling, and may part one such band into several entries."]}, "r²SCAN, a meta-GGA": {"k_mesh": "6×6×6, shifted off Γ", "spin": "It was started with a moment, and the array's moments are all parallel. An edge's level is the two spins' mean.", "outcome": "It gives no free carriers to the host's bands. The Fermi level lies in a partly filled band of the dopant's own making.", "moment_bohr_magnetons": {"cell": 1.0, "in_the_dopant's_sphere": 0.1, "in_its_neighbours'": 0.66}, "undoped_gap_eV": 2.327, "conduction_edge": {"shift_eV": -0.081, "weight_kept_percent": 98, "on_the_dopant_percent": 4.7, "minority_spin_over_majority_eV": 0.065}, "valence_edge": {"note": "It isn't well defined, since the dopant spreads its weight over levels that lie well apart.", "split_in_the_majority_spin_between": [{"shift_eV": -0.285, "weight_percent": 27}, {"shift_eV": 0.16, "weight_percent": 62}]}, "impurity_bands_in_the_gap": [{"spin": "minority", "mean_eV": 0.07, "range_eV": [-0.17, 0.85], "filled_percent": 85, "on_the_dopant_percent": 18, "on_its_neighbours_percent": 47, "can_hold_electrons": 1}, {"spin": "minority", "mean_eV": 0.6, "range_eV": [0.22, 0.85], "filled_percent": 15, "on_the_dopant_percent": 20, "on_its_neighbours_percent": 63, "can_hold_electrons": 1}], "energies_looked_at_eV": [-1.0, 5.7]}, "TASK, a meta-GGA made for band gaps": {"k_mesh": "6×6×6, shifted off Γ", "spin": "It was started with a moment, and the array's moments are all parallel. An edge's level is the two spins' mean.", "outcome": "It gives no free carriers to the host's bands. The Fermi level lies in a partly filled band of the dopant's own making.", "moment_bohr_magnetons": {"cell": 1.0, "in_the_dopant's_sphere": 0.1, "in_its_neighbours'": 0.72}, "undoped_gap_eV": 2.987, "conduction_edge": {"shift_eV": -0.145, "weight_kept_percent": 96, "on_the_dopant_percent": 6.5, "minority_spin_over_majority_eV": 0.074}, "valence_edge": {"note": "It isn't well defined, since the dopant spreads its weight over levels that lie well apart.", "split_in_the_minority_spin_between": [{"shift_eV": -0.183, "weight_percent": 63}, {"shift_eV": 0.887, "weight_percent": 28}]}, "impurity_bands_in_the_gap": [{"spin": "minority", "mean_eV": 0.08, "range_eV": [-0.17, 0.89], "filled_percent": 84, "on_the_dopant_percent": 18, "on_its_neighbours_percent": 47, "can_hold_electrons": 1}, {"spin": "minority", "mean_eV": 0.62, "range_eV": [0.22, 0.89], "filled_percent": 16, "on_the_dopant_percent": 19, "on_its_neighbours_percent": 63, "can_hold_electrons": 1}], "energies_looked_at_eV": [-1.0, 6.3]}, "LAK, a meta-GGA made for gaps and bonding": {"k_mesh": "6×6×6, shifted off Γ", "spin": "It was started with a moment, and the array's moments are all parallel. An edge's level is the two spins' mean.", "outcome": "It gives no free carriers to the host's bands. The Fermi level lies in a partly filled band of the dopant's own making.", "moment_bohr_magnetons": {"cell": 1.0, "in_the_dopant's_sphere": 0.1, "in_its_neighbours'": 0.68}, "undoped_gap_eV": 2.704, "conduction_edge": {"shift_eV": -0.106, "weight_kept_percent": 97, "on_the_dopant_percent": 5.7, "minority_spin_over_majority_eV": 0.072}, "valence_edge": {"note": "It isn't well defined, since the dopant spreads its weight over levels that lie well apart.", "split_in_the_majority_spin_between": [{"shift_eV": -0.272, "weight_percent": 30}, {"shift_eV": 0.186, "weight_percent": 59}]}, "impurity_bands_in_the_gap": [{"spin": "minority", "mean_eV": 0.12, "range_eV": [-0.12, 0.91], "filled_percent": 85, "on_the_dopant_percent": 18, "on_its_neighbours_percent": 49, "can_hold_electrons": 1}, {"spin": "minority", "mean_eV": 0.66, "range_eV": [0.3, 0.91], "filled_percent": 15, "on_the_dopant_percent": 20, "on_its_neighbours_percent": 63, "can_hold_electrons": 1}], "energies_looked_at_eV": [-1.0, 6.1]}, "agreement": "The methods agree on the number of free carriers."}, "run_times": ["PBEsol relaxation of a doped cell in VASP, 6 runs (72 atoms): 206 to 379 s each on 8 vCPUs (AMD EPYC).", "r²SCAN relaxation of a doped cell in VASP, 2 runs (72 atoms): 1,915 to 4,285 s each on 32 vCPUs (AMD EPYC, Intel Xeon).", "r²SCAN relaxation of a doped cell in VASP (32 atoms): 1,194 s on 16 vCPUs (AMD EPYC).", "r²SCAN stress of the doped cell in VASP (32 atoms): 806 s on 32 vCPUs (Intel Xeon).", "r²SCAN stress of the undoped cell in VASP (32 atoms): 796 s on 16 vCPUs (AMD EPYC).", "r²SCAN bands of the doped cell in VASP (32 atoms): 804 s on 32 vCPUs (AMD EPYC).", "r²SCAN bands of the undoped cell in VASP (32 atoms): 244 s on 32 vCPUs (AMD EPYC).", "TASK bands of the doped cell in VASP (32 atoms): 1,110 s on 32 vCPUs (AMD EPYC).", "TASK bands of the undoped cell in VASP (32 atoms): 500 s on 32 vCPUs (AMD EPYC).", "LAK bands of the doped cell in VASP (32 atoms): 598 s on 32 vCPUs (AMD EPYC).", "LAK bands of the undoped cell in VASP (32 atoms): 265 s on 32 vCPUs (AMD EPYC).", "HSE06 bands of the doped cell in VASP (32 atoms): 7,359 s on 32 vCPUs (Intel Xeon).", "HSE06 bands of the undoped cell in VASP (32 atoms): 2,723 s on 32 vCPUs (Intel Xeon)."]}